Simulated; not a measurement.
{"formula": "SnP2O6F2", "space_group": "P-3", "property": "large polarons", "method": {"name": "r²SCAN+rVV10, by Fröhlich's model and Feynman's solution of it, from the band masses, the Born charges and the vibrations at Γ, with the response to a field in r²SCAN", "program": "dft", "known_error": "In our tests on six simple semiconductors and halides, the electrons' coupling lay within 20% of the value that follows from measurements in five (listed by Devreese, arXiv:cond-mat/0004497) and was half of it in CuCl (whose measured phonon we took from memory), and holes, edges of d or f bands and compounds of Pb, Bi or Po weren't tested."}, "notes": ["Spin–orbit coupling is left out. Where an edge is made of the levels of Sn, other than s levels, it can change that carrier's mass severalfold, and the other values change with the mass.", "Masses are in electron masses, at the polar phonons' energy from each band edge, and α is the Fröhlich coupling. The model leaves out short-range forces, which can trap a carrier whatever its α.", "The remaining notes are on the crystal's structure and ground state.", "The gap in r²SCAN+rVV10 is typically 20 to 30% too narrow, by our tests."], "caution": "The crystal's structure or ground state is in some doubt; see the notes after the results.", "values": {"electron_frohlich_coupling": 2.59, "electron_polaron_binding_meV": 181, "electron_polaron_mass_m_e": 1.3, "hole_frohlich_coupling": 6.93, "hole_polaron_binding_meV": null, "hole_polaron_mass_m_e": null, "mean_longitudinal_polar_phonon_meV": 67}, "structure": {"cell": {"a": 5.005, "c": 6.66}, "sites": [["Sn", "1a", 0, 0, 0], ["P", "2d", "1/3", "2/3", 0.2386], ["O", "6g", 0.0645, 0.356, 0.1785], ["F", "2d", "1/3", "2/3", 0.4699]], "relaxed_in": "r²SCAN+rVV10", "starting_structure": "a calculated one from the Open Quantum Materials Database"}, "ground_state": {"method": "r²SCAN+rVV10", "program": "dft", "energy_above_hull_meV_per_atom": 0, "magnetic_order": "none"}, "notes_on_the_results": {"notes": ["ε∞ is 2.44 and ε₀ is 4.83, and 1/ε∞ − 1/ε₀, as a mean over directions, is 0.201. The longitudinal polar modes that screen most lie between 32 and 154 meV. One mean stands for them only roughly.", "Electrons, at Γ: the conductivity mass is 0.75, and α uses ⟨√m⟩² = 0.73. Summed over the polar modes, α is 2.59, and with a mean phonon of 67 meV the length √(ħ/2mω) is 8.8 Å. The polaron is bound by 181 meV, and its mass is 1.3.", "Holes, at L: the conductivity mass is 5.1, and α uses ⟨√m⟩² = 5.5. Summed over the polar modes, α is 6.93, and with a mean phonon of 68 meV the length √(ħ/2mω) is 3.2 Å. The polaron is bound by 543 meV, and its mass is 140. With the band's anisotropy, the coupling adds to the polaron's mass, to first order, as α = 9.67 would in a round band. By direction and band, the masses run from about 1.7 to 33 or more, so one mass stands for them only roughly. The polaron's binding and mass count as no value, since so strongly coupled a carrier may well trap itself and hop, which a large polaron's model doesn't describe. Many carriers would lie further from the edge than the band was followed, so the conductivity mass and the polaron's mass are rough.", "Each band within 0.12 eV of an edge is calculated out to 0.4 Å⁻¹ from it, and interpolated smoothly between the calculated directions. The conductivity mass is from the carriers' mean squared speed in those bands, by Boltzmann's weights. Their kT is set to two fifths of the phonons' energy, so that a parabolic band's current would be carried at that energy.", "For the coupling and the range of masses, a band is taken as a parabola in each direction, which understates α and the polaron's mass where it flattens further out. Where it doesn't reach the phonons' energy, the parabola is fitted where it comes nearest to that, and is rough. In the coupling, a split-off band counts by its Boltzmann factor at 300 K, or is left out if it's over 0.04 eV away and flat in some direction. A polaron's mass is the conductivity mass times the factor that Feynman's whole solution gives for the ellipsoid that best fits its band.", "The remaining notes are on the crystal's structure and ground state.", "The crystal's relaxation moved far from the starting structure."]}, "run_times": {"this_property": ["r²SCAN+rVV10 finite-difference Γ-point phonons with their ground state (11 atoms, 81 k-points): 26 s on 16 vCPUs (AMD EPYC).", "r²SCAN DFPT permittivity and Born charges with their ground state (11 atoms, 81 k-points, further k-points of its own for the field's response): 7 s on 16 vCPUs (AMD EPYC).", "r²SCAN+rVV10 single point with band energies (11 atoms, 81 k-points, bands at 77 k-points): 10 s on 4 vCPUs (AMD EPYC).", "r²SCAN+rVV10 single point with band energies (11 atoms, 81 k-points, bands at 189 k-points): 8 s on 16 vCPUs (AMD EPYC).", "Together these used 12 vCPU-minutes."]}}